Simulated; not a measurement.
{"formula": "LiUO2(BO3)", "space_group": "P2_1/c", "property": "lattice thermal conductivity", "of": {"temperature_K": 600}, "method": {"name": "the phonons' Boltzmann equation with three-phonon, four-phonon and isotope scattering, and wave-like tunnelling between branches, on forces from r²SCAN", "program": "The DFT code, phono3py 4.13 and FourPhonon 1.3, with our own scripts for the force constants", "known_error": "In our test of r²SCAN near 300 K on 7 crystals with such strongly damped phonons, it was typically a factor of 1.4 from the measured value, and mostly too low."}, "notes": ["The conductivity is a mean over directions, for the perfect lattice as it is at 0 K, whether or not that survives to this temperature.", "The force constants were fitted to the forces in 70 randomly displaced supercells, with Born charges found by perturbation theory with r²SCAN.", "The strongest bonds set the cubic forces' share, which says little of a loosely held atom.", "The carriers' medians are weighted by the heat that each mode carries, and that of the free path needn't be the product of the other two. These medians follow whichever modes still carry the heat, so more scattering can raise them.", "The carriers' speed along a direction is only its part that way, and the figures that name no direction are of the mean.", "Branches are counted from the lowest at each wavevector.", "The phonons' mesh has 147 wavevectors, and a listed mode's share of the heat is that of all its equivalent wavevectors together. The modes nearest Γ also stand for the longer waves that the mesh misses, so their shares, and those of the lowest frequencies, depend on the mesh. The four-phonon rates are sampled at random, so the lifetime and share of a mode that is scattered mostly that way can be far off.", "Tunnelling between branches is in the conductivity, and is left out of the shares of the heat and of the medians.", "An element's sites are numbered in the order in which the structure lists them.", "Wavevectors q are in the reciprocal axes of the conventional cell.", "The vibrations are calculated without spin–orbit coupling, which can shift them with such heavy atoms.", "The remaining notes are on the crystal's structure and ground state.", "Where empty 5f levels set the gap, that in r²SCAN can be far narrower than a hybrid functional's, and we haven't tested it against measurement.", "With spin–orbit coupling a gap in r²SCAN is usually too narrow, so it needn't be nearer the real one than the gap without."], "caution": "Some of these results are doubtful; see the notes after them.", "structure": {"cell": {"a": 5.778, "b": 10.586, "c": 6.848, "beta": 105.25}, "sites": [["Li", "4e", 0.0514, 0.2289, 0.125], ["U", "4e", 0.3997, 0.5655, 0.7285], ["B", "4e", 0.2794, 0.6476, 0.2001], ["O", "4e", 0.147, 0.7435, 0.67], ["O", "4e", 0.1617, 0.05, 0.1791], ["O", "4e", 0.3472, 0.5856, 0.0477], ["O", "4e", 0.3517, 0.1759, 0.7143], ["O", "4e", 0.3588, 0.5903, 0.3863]], "relaxed_in": "r²SCAN", "starting_structure": "a measured one from the Crystallography Open Database"}, "values": {"conductivity_W_per_m_K": 1.7, "conductivity_by_axis_W_per_m_K": {"a": 1.1, "b": 1.6, "c": 2.3}, "principal_conductivities_W_per_m_K": [1.1, 1.6, 2.3], "isotopically_pure_conductivity_W_per_m_K": 1.7, "conductivity_in_100_nm_grains_W_per_m_K": 1.4, "conductivity_by_axis_within_one_100_nm_grain_W_per_m_K": {"a": 0.96, "b": 1.4, "c": 2.1}, "frequency_below_which_heat_is_carried_in_100_nm_grains_cm-1": {"50%": 50, "90%": 251}, "percent_of_heat_by_the_lowest_three_branches_in_100_nm_grains": 62, "lattice_thermal_diffusivity_mm2_per_s": 0.58, "isochoric_heat_capacity_MJ_per_m3_K": 2.88, "heat_carriers": {"median_free_path_nm": 14, "median_speed_km_per_s": 2.3, "median_lifetime_ps": 4.8, "percent_of_heat_capacity_that_carries_half_the_heat": 0.56}, "heat_carriers_along_the_best_direction": {"median_speed_km_per_s": 2.0, "median_lifetime_ps": 3.5, "percent_of_heat_capacity_that_carries_half_the_heat": 0.52}, "heat_carriers_along_the_worst_direction": {"median_speed_km_per_s": 1.7, "median_lifetime_ps": 9.7, "percent_of_heat_capacity_that_carries_half_the_heat": 0.11}, "frequency_below_which_heat_is_carried_cm-1": {"50%": 45, "90%": 202}, "percent_of_heat_by_frequency_cm-1": {"0 to 100": 83, "100 to 200": 7, "200 to 300": 3, "300 to 400": 1, "400 to 500": 1, "500 to 600": 0, "over 600": 5}, "percent_of_heat_by_branch": {"1": 24, "2": 30, "3": 14, "4": 5, "5": 3, "6": 2, "7 to 96": 21}, "modes_that_carry_the_most_heat": [{"branch": 2, "at": "q = (0, 0, 1/7)", "equivalent_wavevectors": 2, "frequency_cm-1": 20, "speed_km_per_s": 2.6, "lifetime_ps": 41, "percent_of_heat": 4.2}, {"branch": 2, "at": "q = (0, 1/3, 0)", "equivalent_wavevectors": 2, "frequency_cm-1": 29, "speed_km_per_s": 2.5, "lifetime_ps": 22, "percent_of_heat": 4.0}, {"branch": 2, "at": "q = (1/7, 1/3, 0)", "equivalent_wavevectors": 4, "frequency_cm-1": 31, "speed_km_per_s": 2.2, "lifetime_ps": 17, "percent_of_heat": 3.3}, {"branch": 1, "at": "q = (0, 0, 1/7)", "equivalent_wavevectors": 2, "frequency_cm-1": 14, "speed_km_per_s": 2.4, "lifetime_ps": 33, "percent_of_heat": 3.0}, {"branch": 3, "at": "q = (1/7, 0, −1/7)", "equivalent_wavevectors": 2, "frequency_cm-1": 46, "speed_km_per_s": 5.6, "lifetime_ps": 5.0, "percent_of_heat": 3.0}, {"branch": 2, "at": "q = (0, 1/3, 1/7)", "equivalent_wavevectors": 4, "frequency_cm-1": 41, "speed_km_per_s": 3.0, "lifetime_ps": 7.4, "percent_of_heat": 2.7}, {"branch": 3, "at": "q = (0, 0, 1/7)", "equivalent_wavevectors": 2, "frequency_cm-1": 45, "speed_km_per_s": 5.9, "lifetime_ps": 4.8, "percent_of_heat": 2.6}, {"branch": 1, "at": "q = (1/7, 1/3, 0)", "equivalent_wavevectors": 4, "frequency_cm-1": 29, "speed_km_per_s": 2.2, "lifetime_ps": 13, "percent_of_heat": 2.5}], "heat_capacity_weighted_anharmonic_linewidth_percent_of_frequency": 6.8, "that_linewidth_without_four_phonon_scattering_percent": 3.6, "cubic_forces_at_classical_thermal_displacements_percent_of_harmonic": 22, "four_phonon_percent_of_heat_carrying_phonons_scattering": 25, "tunnelling_percent_of_conductivity": 28}, "ground_state": {"method": "r²SCAN", "program": "dft", "energy_above_hull_meV_per_atom": 0, "magnetic_order": "none"}, "notes_on_the_results": {"notes": ["The direction of the lowest principal value lies 5° from the normal to b and c.", "The conductivity would be 34% higher without four-phonon scattering, and unchanged in the relaxation-time approximation.", "Our own correction for the longest sound waves, which phono3py's mesh samples poorly, gives 13% of the conductivity.", "The grains' walls are taken to scatter every phonon. The conductivity in grains includes 0.46 W/(m K) of tunnelling, which was calculated again with the walls' scattering added to the modes' widths. The values by axis within one grain include tunnelling.", "Tunnelling isn't calculated again for the mean values without four-phonon scattering and with one isotope of each element, but is held at 0.46 W/(m K).", "By the fitted force constants, the lowest optical mode at Γ is 59 cm⁻¹, moving the atoms mostly along c, with 78% of its kinetic energy on U and 21% on O (10% on O4); and the lowest mode of the waves that double the cell, at q = (1/2, 0, 0), is 34 cm⁻¹, moving the atoms mostly along c, with 73% of its kinetic energy on U and 22% on O. Under 40 cm⁻¹ the fit can be off by tens of cm⁻¹, and can hide a weak instability. A mode can be low because its atoms are heavy, so these shares needn't show which atom is held most loosely.", "At 600 K its phonons are strongly damped. Heat then also shifts their frequencies, which is left out, and can change the value by a third or more.", "A separate calculation of its harmonic spectrum, by frozen waves, found no imaginary mode at its own wavevectors."]}, "run_times": {"this_property": ["Drawing of randomly displaced supercells: 5 s on 4 vCPUs (Intel Xeon).", "r²SCAN single point, 68 runs: from 10 s (96 atoms, 3 k-points) to 49 s (160 atoms, 6 k-points) on 16 vCPUs (AMD EPYC), summing to 22 min.", "r²SCAN single point, 6 runs (96 atoms, 2 k-points): 14 to 16 s each on 4 vCPUs (AMD EPYC), summing to 90 s.", "r²SCAN DFPT permittivity and Born charges with their ground state (32 atoms, 40 k-points, 48-point k-mesh for the field's response in a reduced basis): 5.2 min on 16 vCPUs (AMD EPYC).", "phono3py and FourPhonon, phonon Boltzmann transport with three-phonon scattering and randomly sampled four-phonon processes, after a fit of force constants to given forces (32 atoms, 147 three-phonon q-points): 12 min on 16 vCPUs (AMD EPYC).", "Together these used 11 vCPU-hours."]}}